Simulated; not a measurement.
{"formula": "Na2BaCeCl8", "space_group": "P2/m", "property": "band gap", "method": {"name": "HSE06, without phonons or spin–orbit coupling, but for the values that name the coupling", "program": "dft", "known_error": "In our three tests on gaps that end in an empty f level, HSE06 without spin–orbit coupling lay 0 to 1.1 eV above the measured optical gap."}, "notes": ["Coordinates of k are in the reciprocal axes of the conventional cell."], "caution": "The crystal's structure or ground state is in some doubt; see the notes after the results.", "structure": {"cell": {"a": 6.915, "b": 9.596, "c": 4.899, "beta": 94.64}, "sites": [["Na", "2i", 0, 0.2369, 0], ["Ba", "1g", 0.5, 0, 0.5], ["Ce", "1h", 0.5, 0.5, 0.5], ["Cl", "2m", 0.2365, 0, 0.9692], ["Cl", "2n", 0.2748, 0.5, 0.9866], ["Cl", "4o", 0.2542, 0.2803, 0.4873]], "relaxed_in": "r²SCAN+rVV10", "starting_structure": "a calculated one from the Alexandria database"}, "values": {"band_gap_eV": 1.55, "gap_type": "indirect", "valence_top_at": "Γ", "conduction_bottom_at": "zone-boundary point k = (0.5, 0, 0)", "least_direct_gap_eV": 1.65, "least_direct_gap_at": "Γ", "band_gap_with_spin_orbit_eV": 1.46}, "ground_state": {"method": "r²SCAN+rVV10", "program": "dft", "energy_above_hull_meV_per_atom": 65, "band_gap_eV": 0.54, "magnetic_order": "none"}, "notes_on_the_results": {"notes": ["The gap with spin–orbit coupling is HSE06's, less the 0.09 eV that the coupling takes from the gap in r²SCAN on this structure.", "The remaining notes are on the crystal's structure and ground state.", "The crystal's relaxation moved far from the starting structure."]}, "run_times": {"this_property": ["HSE06 single point with band energies (12 atoms, 48 k-points, bands at 5 k-points): 2.2 min on 16 vCPUs (Intel Xeon).", "r²SCAN single point, 2 runs (12 atoms): 13 s (36 k-points) and 29 s (120 k-points) on 4 vCPUs (Intel Xeon).", "r²SCAN single point with band energies, 2 runs (12 atoms, 84 k-points): 7 s (bands at 30 k-points) and 12 s (bands at 135 k-points) on 16 vCPUs (Intel Xeon).", "r²SCAN+SOC single point with band energies (12 atoms, 48 k-points, with a search for the band edges over many further k-points): 15 s on 16 vCPUs (Intel Xeon).", "Together these used 48 vCPU-minutes.", "Of these, the runs added for a study of the band edges with spin–orbit coupling (methods run: r²SCAN, r²SCAN+SOC) used 12 vCPU-minutes.", "A calculation may also rest on runs that weren't added for it."]}}